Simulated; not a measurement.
{"formula": "IrP3", "space_group": "Im-3", "property": "point defect", "of": {"defect": "interstitial H"}, "method": {"name": "HSE06 supercell at one k-point, with the atoms held where r²SCAN left them after a search in PBEsol, and corrected for its size", "program": "VASP 6.6.1, with our DFT code for the band gap and the permittivities, and pydefect 0.10.1 for the correction", "known_error": "Hydrogen's levels were 0.09 eV from measured ones on average in eight semiconductors."}, "notes": ["Charges from +1 to −1 were calculated, in a supercell of 64 atoms whose images lie 11.4 Å apart. There, at one mean-value k-point, away from Γ, VASP relaxed ten defect structures with PBEsol, and then, with r²SCAN, the best at each charge that the defect held. A relaxation stops, often at its first step in the second functional, once it is predicted to gain under 4 meV more in the first or 8 meV in the second, and that gain is counted. One that runs out of steps may have up to 50 meV left. The size correction (after Kumagai and Oba) uses a static permittivity of 15.9.", "This method can miss carriers that trap themselves on low-spin Co in its oxides, so it may miss one on Ir here, and a shallow level may in truth be deep.", "Only the nearest neighbours are listed, so longer bonds may be left out.", "A shallow level's depth isn't the hybrid's own, since the model takes its mass and permittivity from the study in r²SCAN."], "caution": "The crystal's structure or ground state is in some doubt; see the notes after the results.", "values": {"host_band_gap_eV": 0.72, "stable_charges": [0, -1], "transition_levels": [{"charges": "0/-1", "above_valence_band_eV": 0.0, "below_conduction_band_eV": 0.72, "kind": "shallow acceptor"}]}, "structure": {"cell": {"a": 8.043}, "sites": [["Ir", "8c", 0.25, 0.25, 0.25], ["P", "24g", 0, 0.1392, 0.3542]], "relaxed_in": "r²SCAN", "starting_structure": "a calculated one from the Materials Project"}, "ground_state": {"method": "r²SCAN", "program": "our DFT code", "energy_above_hull_meV_per_atom": 0, "magnetic_order": "none"}, "notes_on_the_results": {"notes": ["VASP then ran HSE06 on two of the defect's structures and on the perfect cell, with the atoms held. Those are the states that were stable in r²SCAN or might become so, and the hybrid hasn't tested any other charge. The valence-band top is the perfect cell's highest level, moved by r²SCAN's step from its k-point to the true top, and the gap of 0.7 eV is HSE06's by our DFT code. These values leave out spin–orbit coupling, which widens the ground state's gap by 0.06 eV.", "As the Fermi level rises through the gap, the defect's charge goes from 0 to −1. (0/−1) is shallow: no deeper state of its hole was found, and a hydrogen-like model with a calculated band mass of 0.16 free-electron masses binds it by under 0.01 eV. No positive state was found to be stable in the gap.", "Counting from the valence-band top, the study from r²SCAN's energies, in the same gap, has (0/−1) shallow, under 0.01 eV from the valence-band top by a hydrogen-like model.", "At a charge of −1, it has 1 P at 1.45 Å.", "The remaining notes are on the crystal's structure and ground state.", "In r²SCAN, a gap as narrow as this crystal's is often half the real one, or less."]}, "run_times": {"this_property": ["Our DFT code, r²SCAN single point (16 atoms, 32 k-points): 8 s on 4 vCPUs (AMD EPYC).", "Our DFT code, HSE06 single point with band energies (16 atoms, 4×4×4 k-mesh, bands at 2 k-points): 63 s on 16 vCPUs (AMD EPYC).", "Our DFT code, r²SCAN single point with band energies (16 atoms, 5×5×5 k-mesh, bands at 4 k-points): 10 s on 4 vCPUs (AMD EPYC).", "Our DFT code, r²SCAN DFPT Γ-point phonons, permittivity and Born charges with their ground state (16 atoms, 6×6×6 k-mesh, further k-points of its own for the field's response): 79 s on 16 vCPUs (AMD EPYC).", "pydefect, finite-size charge corrections, 11 runs: 2 to 3 s each on 4 vCPUs, summing to 29 s.", "Its runs, timed or not, include those on the perfect crystal, and the semilocal search for the defect's structures."]}}